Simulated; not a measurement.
{"formula": "AgZn2", "space_group": "Cm", "property": "plasma frequency and Fermi velocity", "method": {"name": "r²SCAN", "program": "The DFT code and BoltzTraP2 26.3.1", "known_error": "In our tests on 28 metals, its plasma frequencies missed the measured ones by 13% in the median and were mostly too high, most of all in the magnets Fe and FeSn, at 1.7 and 2.6 times the measured."}, "notes": ["BoltzTraP2 interpolated the bands from 1828 irreducible k-points. The sums over the Fermi surface are at 300 K, without spin–orbit coupling. The plasma frequency is Drude's, unscreened. All electrons are taken to have one mean free path λ, which isn't calculated. Correlations that make electrons heavier are left out."], "structure": {"cell": {"a": 10.062, "b": 2.837, "c": 6.548, "beta": 103.27}, "sites": [["Ag", "2a", 0, 0, 0], ["Ag", "2a", 0.3248, 0, 0.6502], ["Zn", "2a", 0.0507, 0, 0.6007], ["Zn", "2a", 0.3817, 0, 0.2683], ["Zn", "2a", 0.6615, 0, 0.3261], ["Zn", "2a", 0.7199, 0, 0.9388]], "relaxed_in": "r²SCAN", "starting_structure": "a calculated one from the Alexandria database"}, "values": {"plasma_frequency_eV": 8.19, "rms_fermi_velocity_1e5_m_per_s": 12.8, "resistivity_times_mean_free_path_1e-16_ohm_m2": 9.77, "lowest_plasma_frequency_eV": 7.71, "highest_plasma_frequency_eV": 8.51, "resistivity_times_mean_free_path_along_best_axis_1e-16_ohm_m2": 9.03, "resistivity_times_mean_free_path_along_worst_axis_1e-16_ohm_m2": 11.3}, "ground_state": {"method": "r²SCAN", "program": "dft", "energy_above_hull_meV_per_atom": 18, "magnetic_order": "none"}, "notes_on_the_results": {"notes": ["The plasma frequency is 8.51 eV at 24° from the normal to the ab plane, 8.31 along b and 7.71 at 5° from [10−1], with a root mean square of 8.19. On their own k-mesh, these sums have 0.24 states per eV and atom at the Fermi level.", "The resistivity times λ is 9.03 × 10⁻¹⁶ Ω m² along b, 9.24 at 26° from [101] and 11.3 at 2° from [10−1], with a harmonic mean of 9.77.", "The remaining notes are on the crystal's structure and ground state.", "The crystal lies 18 meV per atom above another structure of this formula, one built by analogy with a form of AgBe₂, in space group Fd-3m."]}, "run_times": {"this_property": ["r²SCAN single point with band energies (6 atoms, 480 k-points, bands at 257 k-points): 31 s on 4 vCPUs (AMD EPYC).", "r²SCAN single point with band energies, 5 runs (6 atoms, 480 k-points): from 12 s (bands at 320 k-points) to 17 s (bands at 914 k-points) on 16 vCPUs (AMD EPYC), summing to 72 s.", "BoltzTraP2, band interpolation and Boltzmann transport, 3 runs (6 atoms, 4 bands): from 7 s (257 irreducible k-points) to 25 s (1,828 irreducible k-points) on 4 vCPUs (AMD EPYC), summing to 41 s.", "Together these used 24 vCPU-minutes."]}}